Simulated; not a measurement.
{"formula": "Ca3Ag2In", "space_group": "Cmmm", "property": "optical response and colour of a metal", "method": {"name": "r²SCAN", "program": "dft", "known_error": "In our tests on 21 metals, its reflectance near 633 nm missed the measured one by 4 percentage points in the median, but by 19 to 28 in copper, TiN and AuAl₂, and in an earlier test by 38 in VN."}, "notes": ["The spectrum is that of independent particles, without local fields or spin–orbit coupling. The free electrons' damping isn't calculated, but taken as 0.1 eV. The transitions between bands are smeared by 0.1 eV, and their lifetimes, which would smooth peaks and dips, are left out.", "A reflectance is a flat surface's at normal incidence, and the colour is that of its mirror reflection in daylight. They and ε are means over polarisations. The film is free-standing and has that mean ε, and the sunlight is AM1.5G. The sphere is far smaller than the wavelength, and a value for a range is a mean over photon energy.", "r²SCAN puts the filled d bands of Ag too high, so any transitions from them begin too low, in a true metal by some tenths of an eV.", "The lowest plasmon is taken as the first energy at which ε₁ rises through zero with an ε₂ under 2, or under 5 if that zero is sharp. The strongest peak of energy loss can lie far higher."], "structure": {"cell": {"a": 5.342, "b": 15.901, "c": 3.688}, "sites": [["Ca", "2a", 0, 0, 0], ["Ca", "4i", 0, 0.3286, 0], ["Ag", "4j", 0, 0.1605, 0.5], ["In", "2c", 0.5, 0, 0.5]], "relaxed_in": "r²SCAN", "starting_structure": "a calculated one from the Alexandria database"}, "values": {"unscreened_plasma_energy_of_free_electrons_eV": 4.3, "least_unscreened_plasma_energy_over_polarisations_eV": 3.6, "polarisation_of_plasmon_and_onset": "along c", "lowest_plasmon_eV": 6.9, "interband_onset_eV": null, "reflectance_percent": {"450 nm": 43, "550 nm": 50, "633 nm": 69, "650 nm": 70}, "permittivity_at_633_nm": {"ε1": -7.5, "ε2": 6.5}, "interband_ε2": {"0.5 eV": 119, "0.75 eV": 60, "1 eV": 21, "1.25 eV": 10, "1.5 eV": 8.6, "2 eV": 5.9, "3 eV": 6.9, "5 eV": 3.7}, "plasmonic_quality_−ε1/ε2_at_633_nm": 1.1, "colour_CIELAB": {"L*": 78, "a*": 12, "b*": 10, "C*": 16}, "sunlight_absorbed_by_an_opaque_piece_percent": 31, "daylight_through_a_10_nm_film_percent": 53, "width_of_hyperbolic_range_eV": 0.0, "absorption_of_a_small_sphere_in_water_um2_per_um3": {"400 to 700 nm": 36, "700 to 1350 nm": 5.8}, "mean_interband_ε2_from_800_to_2500_nm": 39}, "ground_state": {"method": "r²SCAN", "program": "dft", "energy_above_hull_meV_per_atom": 20, "magnetic_order": "none"}, "notes_on_the_results": {"notes": ["The free electrons' plasma energy is 4.30 eV (3.6 along a, 3.8 along b and 5.3 along c). The plasmon is given for light polarised along c, where the crystal conducts best. With the transitions between bands, the lowest plasmon lies at 6.90 eV, where that polarisation's ε₁ rises through zero and ε₂, with the free electrons' part, is 2.0. With such a loss a zero counts only if its width is under a fifth of its energy, and this one's width is 0.88 eV. By axis, the lowest plasmons are: none under 8 eV (a zero at 0.31 eV is too damped) along a, none under 8 eV (a zero at 0.33 eV is too damped) along b and 6.90 eV along c.", "Up to 8 eV, the mean ε₂ of the transitions between bands has local peaks of 121 at 0.5 eV, 7.2 at 2.8 eV and 3.1 at 7.4 eV. For light polarised along c, the ε₂ of the transitions between bands is already over 1 at 0.3 eV, the lowest energy that is looked at, so no onset is given. A clear window, in which it stays under 1 just above the plasmon, is looked for only where the plasmon lies under 5 eV.", "At 633 nm, by axis, ε is −8.0 + 4.2i along a, −8.0 + 4.5i along b and −6.6 + 11i along c. Depending on the polarisation, it reflects 75% along a, 74% along b and 59% along c, a contrast of 16 points.", "Between 0.5 and 5 eV, a small sphere of it in water absorbs with its most prominent peak at 2.22 eV, where its cross-section for each volume is 47 μm² per μm³ and ε is −3.6 + 3.9i for the polarisation that absorbs most. By 5 eV that cross-section has risen further, to 100. The sphere's plasmon needs ε₁ near −3.5 and a small ε₂.", "From 6.91 eV to 7.39 eV, ε₁ is negative for one polarisation and positive for another, and that is the widest of several such stretches. But to count as hyperbolic it has to be larger in size than ε₂ in both, and no such range is 0.05 eV wide. Within that stretch it comes nearest at 6.98 eV, where ε is −0.37 + 2.1i along a, −0.30 + 2.4i along b and 0.37 + 2.2i along c."]}, "run_times": {"this_property": ["r²SCAN single point with independent-particle optics (6 atoms, 384 k-points, 192-point k-mesh for the optics, 101 bands, k·p interpolation between the k-points): 62 s on 4 vCPUs (AMD EPYC)."]}}